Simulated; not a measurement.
{"formula": "SnSe", "space_group": "Pnma", "property": "point defect", "of": {"defect": "Se vacancy"}, "method": {"name": "DD-RSH-CAM supercell at one k-point, with the atoms relaxed from where r²SCAN+rVV10 left them after a search in PBEsol, and corrected for its size, with r²SCAN+rVV10's changes of energy in a larger supercell of 96 atoms", "program": "VASP 6.6.1, with our DFT code for the band gap and the permittivities, our DFT code for the step to the valence-band top and the gap's change on relaxing, and pydefect 0.10.1 for the correction", "known_error": "Seven anion vacancies' levels were 0.2 eV from measured ones on average; those tests had no larger supercell and no relaxation in the hybrid. Any check of this hybrid's levels against measurement, here or in the notes, used r²SCAN's step from the supercell's highest filled level to the valence-band top. None was repeated with the hybrid's own step, which is used here. That step is calculated in our DFT code, and is taken to be the same in VASP."}, "notes": ["Charges from +2 to 0 were calculated, in a supercell of 48 atoms whose images lie 10.0 Å apart. There, at one mean-value k-point, away from Γ, VASP relaxed seven defect structures with PBEsol, and then, with r²SCAN+rVV10, the best at each charge that the defect held. A relaxation stops, often at its first step in the second functional, once it is predicted to gain under 4 meV more in the first or 8 meV in the second, and that gain is counted. One that runs out of steps may have up to 50 meV left. The size correction (after Kumagai and Oba) uses a static permittivity of 26 to 37 by axis."], "caution": "Some of these results are doubtful; see the notes after them.", "structure": {"cell": {"a": 11.528, "b": 4.121, "c": 4.577}, "sites": [["Sn", "4c", 0.1179, 0.25, 0.1162], ["Se", "4c", 0.3536, 0.25, 0.0145]], "relaxed_in": "r²SCAN+rVV10", "starting_structure": "a calculated one from the Materials Project"}, "values": {"host_band_gap_eV": 0.97, "stable_charges": [2, 0], "further_charges_may_be_stable": true, "transition_levels": [{"charges": "+2/0", "above_valence_band_eV": 0.57, "below_conduction_band_eV": 0.4}]}, "ground_state": {"method": "r²SCAN+rVV10", "program": "our DFT code", "energy_above_hull_meV_per_atom": 0, "magnetic_order": "none"}, "notes_on_the_results": {"notes": ["VASP then relaxed the perfect cell and three of the defect's structures in DD-RSH-CAM, on the same lattice but without dispersion forces. The perfect cell's atoms moved by up to 0.02 Å, which gained 0.02 eV, and the defect's structures were given the same moves beforehand. The valence-band top is the perfect cell's highest level, moved by DD-RSH-CAM's own step from its k-point to the true top, and the gap of 1.0 eV is DD-RSH-CAM's by our DFT code. These values leave out spin–orbit coupling, which narrows the ground state's gap by 0.03 eV. The step from the perfect cell's highest filled level to the valence-band top is 0.12 eV, by two DD-RSH-CAM runs in our DFT code: the relaxed perfect supercell at its one k-point, and the crystal's own cell on a k-mesh, with its atoms given that part of the supercell's moves which keeps the crystal's symmetry. Having only one k-point shifts that level, usually downwards through the exact exchange, and counting the step from it cancels that error. DD-RSH-CAM's share of exact exchange falls from 100% at short range to 7% at long range, which is the inverse of the crystal's electronic permittivity, and is half way between at 0.4 Å.", "With r²SCAN+rVV10, VASP also relaxed the states that are stable or nearly so in a larger supercell, of 96 atoms whose images lie 14.7 Å apart, and corrected them likewise. That changed their energies by +0.04 eV at +2, +0.13 eV at +1 and +0.05 eV at 0. DD-RSH-CAM wasn't run in that cell, and its energies at those charges are given the same changes.", "As the Fermi level rises through the gap, the defect's charge goes from +2 to 0. (+2/0) lies 0.57 eV above the valence-band top and 0.40 eV below the conduction-band bottom. It takes more than one electron at once (negative U), and there the charge +1 lies 0.19 eV higher. No negative state was found to be stable in the gap.", "Counting from the valence-band top, the study from r²SCAN+rVV10's energies, in HSE06's gap of 1.0 eV, has (+2/0) at 0.55 eV. That puts (+2/0) 0.49 eV below HSE06's conduction-band bottom.", "At a charge of +2, its 3 nearest Sn (at first 2.76 Å away) move by 0.3 to 0.6 Å outwards. At a charge of 0, its 3 nearest Sn (at first 2.76 Å away) move by 0.1 to 0.4 Å inwards.", "The defect's own relaxation in DD-RSH-CAM gained 0.01 eV at +2, 0.01 eV at +1 and 0.02 eV at 0.", "The following capture's numbers are only for information, and aren't settled, since one of its two states isn't counted as stable. At a charge of +1 the defect can capture an electron from the conduction-band bottom, which frees 0.59 eV. The atoms then move, by 11.3 amu^½ Å in mass-weighted distance, and give 0.37 eV to phonons, so the emission peaks at 0.22 eV. Of that relaxation, 0.05 eV is the correction for the cell's size, mostly for the ions' polarisation beyond it. The motion and its forces are only those within the cell. By the forces that set off that motion, the phonons' mean energy is 6 meV, and so the Huang–Rhys factor is 59. That makes the band 0.11 eV wide at half its height in the cold, and 0.33 eV at 300 K. The two states' parabolas cross 0.03 eV up, which is the classical barrier to capture without light. Any error in DD-RSH-CAM's gap passes into these energies. This capture is at the level (+1/0), 0.38 eV above the valence-band top and 0.59 eV below the conduction-band bottom. That isn't among the levels above, since the state at a charge of +1 misses being stable by 0.19 eV where it comes nearest. In that state, with one unpaired electron, its 3 nearest Sn (at first 2.76 Å away) move by up to 0.4 Å outwards and 0.1 Å inwards.", "No run was made at a negative charge, since the search stops where PBEsol shows no level of the defect's own for more electrons, so such a state isn't ruled out.", "The study in r²SCAN has these doubts, which the hybrid hasn't tested. With the Fermi level at the conduction-band bottom, Sn on Se's site and a distant vacancy of Sn together may cost less, so there this vacancy may turn into such a pair.", "The remaining notes are on the crystal's structure and ground state.", "At its size, the gap in r²SCAN+rVV10 is typically 20 to 40% too narrow, by our tests, and can be under half the real one."]}, "run_times": {"this_property": ["Our DFT code, r²SCAN DFPT permittivity and Born charges with their ground state (8 atoms, 100 k-points, 440-point k-mesh for the density and further k-points of its own for the field's response): 3.3 min on 4 vCPUs (AMD EPYC 9R45).", "Our DFT code, RPA@r²SCAN dielectric matrix at one q-point with its ground state (8 atoms, 4 k-points, 907 empty bands, 150 eV screening cutoff): 13 s on 16 vCPUs (AMD EPYC).", "Our DFT code, DD-RSH-CAM single point (8 atoms, 72 k-points): 66 s on 16 vCPUs (AMD EPYC).", "Our DFT code, DD-RSH-CAM's screened stand-in single point with band energies (8 atoms, 72 k-points, bands at 7 k-points): 84 s on 16 vCPUs (AMD EPYC).", "Our DFT code, r²SCAN single point, 2 runs (8 atoms): 13 s (192 k-points) and 19 s (48 k-points) on 4 vCPUs.", "Our DFT code, r²SCAN single point with band energies, 4 runs (8 atoms): from 7 s (96 k-points, bands at 4 k-points) to 11 s (48 k-points, bands at 50 k-points) on 4 vCPUs, summing to 35 s.", "Our DFT code, HSE06 single point with band energies (8 atoms, 72 k-points, bands at 7 k-points): 93 s on 16 vCPUs (AMD EPYC).", "Our DFT code, r²SCAN DFPT Γ-point phonons, permittivity and Born charges with their ground state (8 atoms, 100 k-points, 440-point k-mesh for the density and further k-points of its own for the field's response): 1.7 min on 16 vCPUs (AMD EPYC).", "pydefect, finite-size charge corrections, 11 runs: 2 to 3 s each on 4 vCPUs, summing to 26 s.", "Our DFT code, DD-RSH-CAM single point of the perfect supercell for the step to the valence-band top (48 atoms, 1 k-point): 20 s on 16 vCPUs (Intel Xeon).", "Our DFT code, DD-RSH-CAM single point with band edges, on the relaxed atoms, for the step to the valence-band top (8 atoms, 108 k-points): 14 s on 16 vCPUs (Intel Xeon).", "Our DFT code, DD-RSH-CAM single point with band edges for the step to the valence-band top (8 atoms, 108 k-points): 13 s on 16 vCPUs (Intel Xeon).", "Its runs, timed or not, include those on the perfect crystal, and the semilocal search for the defect's structures."]}}